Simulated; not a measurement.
{"formula": "Bi4SnS7", "space_group": "Cm", "property": "spin–orbit splittings at the band edges", "method": {"name": "r²SCAN with spin–orbit coupling", "program": "dft", "known_error": "In our tests on 11 semiconductors with no atom heavier than tellurium, r²SCAN's split-off energies were typically 5% under the measured ones (in Carrier and Wei, arXiv:cond-mat/0403409), while its gaps are usually too narrow, and its spin splittings have had only one test against measurement (Sakano et al., arXiv:1205.3005)."}, "notes": ["The bands, and so the gap, were made self-consistent with spin–orbit coupling, with no atom moved.", "The remaining notes are on the crystal's structure and ground state.", "Without spin–orbit coupling, the gap in r²SCAN+rVV10 of a compound of Pb, Bi or Po can be far wider than the real one, as it is in PbTe and Bi₂Te₃.", "With spin–orbit coupling a gap in r²SCAN+rVV10 is usually too narrow, so it needn't be nearer the real one than the gap without."], "caution": "The crystal's structure or ground state is in some doubt; see the notes after the results.", "values": {"r²SCAN_gap_without_the_coupling_eV": 0.55, "r²SCAN_gap_with_the_coupling_eV": 0.0}, "structure": {"cell": {"a": 13.309, "b": 3.944, "c": 11.829, "beta": 103.16}, "sites": [["Bi", "2a", 0, 0, 0], ["Bi", "2a", 0.1171, 0, 0.4364], ["Bi", "2a", 0.3113, 0, 0.1896], ["Bi", "2a", 0.6856, 0, 0.8164], ["Sn", "2a", 0.8733, 0, 0.5639], ["S", "2a", 0.0433, 0, 0.7807], ["S", "2a", 0.2571, 0, 0.642], ["S", "2a", 0.348, 0, 0.9546], ["S", "2a", 0.5078, 0, 0.5071], ["S", "2a", 0.6591, 0, 0.0437], ["S", "2a", 0.7468, 0, 0.349], ["S", "2a", 0.9581, 0, 0.2201]], "relaxed_in": "r²SCAN+rVV10", "starting_structure": "a calculated one from the Alexandria database"}, "ground_state": {"method": "r²SCAN+rVV10", "program": "dft", "energy_above_hull_meV_per_atom": 49, "magnetic_order": "none"}, "notes_on_the_results": {"notes": ["With the coupling any gap is under 0.05 eV in this functional, so there are no band edges to tell of.", "HSE06 with the coupling keeps a gap, of 0.08 eV.", "The remaining notes are on the crystal's structure and ground state.", "Another structure of this formula, one built by analogy with a form of SnSb₄S₇, in space group P2_1/m, lies 23 meV per atom below the crystal.", "Spin–orbit coupling takes the ground state's density of states at the Fermi level from 0.00 to 0.04 per eV per atom."]}, "run_times": {"this_property": ["r²SCAN single point, 2 runs (12 atoms): 9 s (36 k-points) and 22 s (150 k-points) on 4 vCPUs (AMD EPYC).", "r²SCAN single point with band energies, 3 runs (12 atoms, 80 k-points): from 11 s (bands at 40 k-points) to 25 s (bands at 141 k-points) on 16 vCPUs (AMD EPYC), summing to 52 s.", "r²SCAN single point with band energies, 2 runs (12 atoms, 80 k-points): 20 s (bands at 15 k-points) and 25 s (bands at 30 k-points) on 4 vCPUs (AMD EPYC).", "r²SCAN+SOC single point with band energies (12 atoms, 60 k-points, with a search for the band edges over many further k-points): 67 s on 16 vCPUs (AMD EPYC).", "Together these used 37 vCPU-minutes."]}}